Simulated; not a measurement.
{"formula": "AgPdZr2F11", "space_group": "C2/m", "property": "electronic permittivity and Born charges", "method": {"name": "HSE06 perturbation theory, with the ions held, on the structure from r²SCAN, in its magnetic order and averaged over that order's domains", "program": "dft", "known_error": "In our tests of HSE06 on 15 magnetic insulators, beside four in which it gave no value or didn't finish, the electronic permittivity was typically 6% from the measured one, and no crystal's mean error was much over 10%, except in two compounds of Eu, whose values were 20 and 51% too high, but no tested crystal had a moment on a 4d or 5d metal."}, "notes": ["The indices and the reflectance, at normal incidence, hold well below the gap and above the vibrations, and the polarisability is by Clausius and Mossotti's relation. A single permittivity is a mean over directions, and the single index and the reflectance follow from the mean electronic permittivity. The principal indices are listed lowest first, and the birefringence is their spread.", "Tensors have x along a and y in the plane of a and b, and a Born tensor is that of the atom at its site's listed position, with a row for each direction of the field. An element's sites are numbered in the structure's order.", "The structure's stability wasn't tested in HSE06.", "The remaining notes are on the crystal's structure and ground state.", "r²SCAN can choose the wrong magnetic order, or give one to a crystal that really has none."], "caution": "Some of these results are doubtful; see the notes after them.", "values": {"electronic_permittivity": 2.38, "refractive_index": 1.54, "principal_refractive_indices": [1.527, 1.546, 1.555], "birefringence": 0.028, "reflectance_below_the_gap": 0.046, "electronic_polarisability_Å3_per_formula_unit": 17.5, "electronic_permittivity_tensor": [[2.39, 0, 0.01], [0, 2.42, 0], [0.01, 0, 2.34]], "born_charges_e": [{"site": "Ag", "mean": 1.4, "tensor": [[1.5, 0, 0.07], [0, 1.56, 0], [0.12, 0, 1.16]]}, {"site": "Pd", "mean": 2.57, "tensor": [[2.58, 0, 0.11], [0, 2.68, 0], [0, 0, 2.44]]}, {"site": "Zr", "mean": 4.92, "tensor": [[4.91, 0, -0.07], [0, 4.89, 0], [-0.02, 0, 4.96]]}, {"site": "F1", "mean": -1.28, "tensor": [[-0.99, 0, 0.85], [0, -0.67, 0], [0.88, 0, -2.18]]}, {"site": "F2", "mean": -1.25, "tensor": [[-0.79, 0, 0.54], [0, -1.25, 0], [0.52, 0, -1.72]]}, {"site": "F3", "mean": -1.29, "tensor": [[-2.3, 0, -0.8], [0, -0.6, 0], [-0.8, 0, -0.99]]}, {"site": "F4", "mean": -1.2, "tensor": [[-2.01, 0, -0.64], [0, -0.62, 0], [-0.66, 0, -0.96]]}, {"site": "F5", "mean": -1.26, "tensor": [[-0.67, -0.27, 0.23], [-0.27, -2.11, 0.56], [0.23, 0.52, -1.0]]}]}, "structure": {"cell": {"a": 9.461, "b": 6.992, "c": 7.842, "beta": 116.26}, "sites": [["Ag", "2a", 0, 0, 0], ["Pd", "2c", 0, 0, 0.5], ["Zr", "4i", 0.4931, 0, 0.7638], ["F", "2d", 0, 0.5, 0.5], ["F", "4g", 0, 0.3361, 0], ["F", "4i", 0.2555, 0, 0.6539], ["F", "4i", 0.2767, 0, 0.1078], ["F", "8j", 0.0171, 0.2151, 0.3081]], "relaxed_in": "r²SCAN", "starting_structure": "a measured one from the Crystallography Open Database"}, "ground_state": {"method": "r²SCAN", "program": "dft", "energy_above_hull_meV_per_atom": 22, "magnetic_order": "antiferromagnetic"}, "notes_on_the_results": {"notes": ["Where the gap without exact exchange is narrow or closed, as it is here, HSE06's electronic permittivity can be far off.", "The remaining notes are on the crystal's structure and ground state.", "Without a U, the gap in r²SCAN of a compound with moments on an open d shell can be several times too narrow."]}, "run_times": {"this_property": ["HSE06 single point (30 atoms, 16 k-points, spin-polarised): 80 s on 16 vCPUs (AMD EPYC).", "HSE06 DFPT permittivity and Born charges with their ground state (30 atoms, 16 k-points, spin-polarised): 27 min on 32 vCPUs (AMD EPYC).", "Together these used 14 vCPU-hours."]}}